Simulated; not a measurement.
{"formula": "HfCu2Au2", "space_group": "R-3m", "property": "electric field gradients and quadrupole couplings", "method": {"name": "r²SCAN", "program": "dft", "known_error": "These runs use's own PAW data, which differ from the ground state's."}, "notes": ["The gradients are for atoms at rest. Vzz is the tensor's principal value of largest size. A coupling is the size of eQVzz/h, for the isotope's tabulated quadrupole moment Q (Stone, IAEA, INDC(NDS)-0833, 2021).", "Spin–orbit coupling is left out, which can move the gradients at and beside Hf and Au. In our tests it moved some heavy elements' by next to nothing, and Bi's in Bi₂Se₃ by over half."], "caution": "Some of these results are doubtful; see the notes after them.", "values": {"sites": {"Hf": {"Vzz_1e21_V_per_m2": 0.57, "asymmetry": 0.0, "isotope": "177Hf", "quadrupole_coupling_size_MHz": 46.2, "highest_NQR_line_MHz": 9.91}, "Cu": {"Vzz_1e21_V_per_m2": -0.48, "asymmetry": 0.0, "isotope": "63Cu", "quadrupole_coupling_size_MHz": 2.54, "highest_NQR_line_MHz": 1.27}, "Au": {"Vzz_1e21_V_per_m2": 4.56, "asymmetry": 0.0, "Vzz_axis": "along c (along its bonds to Cu and Hf)", "isotope": "197Au", "quadrupole_coupling_size_MHz": 60.3, "highest_NQR_line_MHz": 30.2}}}, "structure": {"cell": {"a": 4.463, "c": 13.456}, "sites": [["Hf", "3a", 0, 0, 0], ["Cu", "6c", 0, 0, 0.4111], ["Au", "6c", 0, 0, 0.2159]], "relaxed_in": "r²SCAN", "starting_structure": "a calculated one from the Alexandria database"}, "ground_state": {"method": "r²SCAN", "program": "dft", "energy_above_hull_meV_per_atom": 81, "magnetic_order": "none"}, "notes_on_the_results": {"notes": ["By Löwdin's projections in the DFT code, Au's d orbitals hold 9.61 electrons, and dxy + dx²−y² − (dxz + dyz)/2 − dz² is +0.04, with z along the axis of Vzz. These counts move charge from anions to cations, so they compare only between sites with like neighbours, and to about 0.03 electron. A positive imbalance makes Vzz more positive, but uneven p orbitals, which aren't counted, often outweigh it.", "The gradient at Au is less sure than the known error says. Those of linear gold(I) were 11 to 38% too small, and those of square-planar gold(III) up to 1.9 mm/s off, most of all where the measured one is near zero.", "At Hf and Cu, a coarser mesh of k-points may change the gradient by up to a quarter, or by 0.04 × 10²¹ V/m² where it is small.", "The remaining notes are on the crystal's structure and ground state.", "The crystal's relaxation began in space group C2/m with 5 atoms in the primitive cell, and ended within 0.03 Å of the higher symmetry of space group R-3m."]}, "run_times": {"this_property": ["r²SCAN single point with electric field gradients (5 atoms, 5,184 k-points): 23 s on 16 vCPUs (Intel Xeon).", "r²SCAN single point with electric field gradients on a coarser k-mesh as a check (5 atoms, 2,352 k-points): 2.5 min on 4 vCPUs (Intel Xeon).", "r²SCAN single point (5 atoms, 1,152 k-points): 35 s on 4 vCPUs (AMD EPYC).", "Together these used 18 vCPU-minutes."]}}